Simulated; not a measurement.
{"series": "RhCp(CO)2* + O* → Rh(CO)2* + cyclo[CH(O)CHCHCHCH]* (Cp is cyclopentadienyl, C5H5) on Rh(111)", "what_changes": "the layer that covers the face", "about": "These values are gathered from the members' own records, and the series may have further members that aren't given here. A pair of members is compared in the methods that have both. The methods disagree on it if two put it in opposite orders, each by more than any stated margin, and it's otherwise too close to tell if one is within that margin. Signs are counted likewise. A percentage is null where the mean size is within the margin. Agreement between methods doesn't show that they're right.", "quantities": [{"quantity": "the top above the reactants, in eV", "methods_and_checks": ["Plane-wave PAW DFT. rev-vdW-DF2 made the structures and vibrations, from starts that learned potentials proposed, and r²SCAN+rVV10, optB88-vdW and RPBE are single points on those structures. optB88-vdW is close kin to rev-vdW-DF2, so their agreement shows little. RPBE has no dispersion, so it binds large fragments too weakly, to the slab and to each other. A star marks what is adsorbed. Energies are electronic, with no zero-point energy unless they say so. PET-MAD ran with D3 dispersion. A covered cell keeps its whole layer, and no barrier to getting through that is counted. Against 15 barriers of small molecules on Ru, Rh, Ir and NiAl, derived from measurements (three are those of functionals that match molecular beams, one of them RPBE), the mean absolute error was 0.41 eV (46% of the mean size) in rev-vdW-DF2, 0.50 (55%) in r²SCAN+rVV10, 0.35 (39%) in optB88-vdW and 0.16 (18%) in RPBE. On average rev-vdW-DF2 put the 7 from the gas 0.56 eV (77%) too low, the 5 splittings on the surface 0.29 eV (31%) too low and the 3 recombinations 0.28 eV (22%) too high. In rev-vdW-DF2, 29 differences between them of over 0.2 eV (0.87 on average) were 58% off, and 86% had the right sign. So rev-vdW-DF2 missed our pass mark (0.2 eV and 25%, with differences under 50% off and 85% right in sign). RPBE met it. Trends between faces are barely tested. No measured case had a halogen, a precursor or a large ligand, or was on Mo or a silicide. That check is of clean faces. Among spectators only two values were checked, water's binding among O on Ru and CO's barrier to burning among O on Rh (with 0.44 of a layer, against the measured 0.5), and the mean absolute error was 0.18 eV (20% of the mean size) in rev-vdW-DF2, 0.33 (37%) in r²SCAN+rVV10, 0.18 (21%) in optB88-vdW and 0.27 (30%) in RPBE. These are too few for a pass."], "members": [{"member": "none", "note": "On the lowest proposed path DFT couldn't converge this step's saddle, so the barrier is only an estimate, which may be too high or too low.", "rev-vdW-DF2": 1.92, "r²SCAN+rVV10": 1.91, "optB88-vdW": 1.97, "RPBE": 2.5}, {"member": "O*, 16 in the cell, or 10.2 a nm²", "note": "On the lowest proposed path DFT couldn't converge this step's saddle, so the barrier is only an estimate, which may be too high or too low. Its own record lists doubts. ", "rev-vdW-DF2": 3.13, "r²SCAN+rVV10": 3.44, "optB88-vdW": 2.91, "RPBE": 2.73}], "agreement": {"margin": 0.05, "all methods but RPBE": {"on_each_member's_sign": {"agree": 2, "disagree": 0}, "on_each_pair's_order": {"agree": 1, "disagree": 0}}, "all methods": {"on_each_member's_sign": {"agree": 2, "disagree": 0}, "on_each_pair's_order": {"agree": 1, "disagree": 0}}, "r²SCAN+rVV10 against rev-vdW-DF2": {"on_each_member's_sign": {"agree": 2, "disagree": 0}, "on_each_pair's_order": {"agree": 1, "disagree": 0}, "mean_difference": 0.15, "mean_absolute_difference_as_percent_of_the_mean_size": 6.3, "mean_absolute_difference_in_changes_between_members_as_percent_of_their_mean_size": 26.4}, "optB88-vdW against rev-vdW-DF2": {"on_each_member's_sign": {"agree": 2, "disagree": 0}, "on_each_pair's_order": {"agree": 1, "disagree": 0}, "mean_difference": -0.085, "mean_absolute_difference_as_percent_of_the_mean_size": 5.3, "mean_absolute_difference_in_changes_between_members_as_percent_of_their_mean_size": 22.3}, "RPBE against rev-vdW-DF2": {"on_each_member's_sign": {"agree": 2, "disagree": 0}, "on_each_pair's_order": {"agree": 1, "disagree": 0}, "mean_difference": 0.09, "mean_absolute_difference_as_percent_of_the_mean_size": 19.4, "mean_absolute_difference_in_changes_between_members_as_percent_of_their_mean_size": 81.0}}}]}